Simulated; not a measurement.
{"formula": "Fe7Ge4", "space_group": "P-6m2", "property": "orbital make-up of the electronic states", "method": {"name": "r²SCAN, with Löwdin's projections of the states", "program": "our DFT code", "known_error": "In our tests on 61 crystals, our DFT code and VASP agreed within 0.05 eV on a centre and 1 point on a share nine times in ten, but another choice of orbitals often changes a share by 10 to 60% of itself, and typically moves a centre by 0.1 eV, or by 0.3 for an early metal's d and 0.7 for a metal's p."}, "notes": ["Our DFT code projects the states on free atoms' orbitals, made orthogonal by Löwdin's method, and our own script averages over energy, so counts and shares are approximate.", "A shell's centre is the mean energy of the middle 80% of its filled states, over all its element's atoms, and its marks are the means around their 10% and 90% points. Its count includes its share of the bonds, so a formally empty shell has one too.", "Energies are from the Fermi level, and states are counted down to −12 eV, or −17 for Ge 4s and Ge 4p. A shell may have gaps between its marks, so its centre is a mean and needn't be a level. Weight in a distant band can pull a mark far out, and the centre too.", "Densities of states are of both spins, and are converged to about 5%, except beside narrow peaks and in dips. Those at the Fermi level are averaged over about 0.1 eV, so beside a steep edge they take in its tail.", "The rest of the states lies in shells that aren't named, such as most elements' outer s, or in no orbital, as between the atoms. Most metals' empty p shells aren't projected on, so their neighbours' counts and shares take in part of that weight.", "The remaining notes are on the crystal's structure and ground state.", "r²SCAN puts the magnetic metals Cr, Fe and Co too low in energy beside many of their compounds, so one that has been made can seem unstable, most of all where that element is among its competing phases.", "r²SCAN can give a metal moments that are too large, or that the real one lacks, and can choose the wrong order."], "caution": "The crystal's structure or ground state is in some doubt; see the notes after the results.", "structure": {"cell": {"a": 4.08, "c": 10.004}, "sites": [["Fe", "1a", 0, 0, 0], ["Fe", "2h", "1/3", "2/3", 0.1243], ["Fe", "2h", "1/3", "2/3", 0.3719], ["Fe", "2i", "2/3", "1/3", 0.2634], ["Ge", "1e", "2/3", "1/3", 0], ["Ge", "1f", "2/3", "1/3", 0.5], ["Ge", "2g", 0, 0, 0.2519]], "relaxed_in": "r²SCAN", "starting_structure": "a calculated one from the Alexandria database"}, "values": {"filled_shells": {"Fe 3d": {"electrons_per_atom": 6.8, "centre_eV": -2.7, "lower_mark_eV": -4.8, "upper_mark_eV": -0.7}, "Ge 4s": {"electrons_per_atom": 1.5, "centre_eV": -9.65, "lower_mark_eV": -11.5, "upper_mark_eV": -4.9}, "Ge 4p": {"electrons_per_atom": 3.2, "centre_eV": -4.18, "lower_mark_eV": -7.0, "upper_mark_eV": -1.2}}, "states_at_the_fermi_level_per_eV_per_atom": 0.46, "mean_states_per_eV_per_atom_in_ranges_from_the_fermi_level": {"−1.5 to 0 eV": 0.76, "−0.3 to 0 eV": 0.63, "0 to 0.3 eV": 0.41, "0 to 1.5 eV": 0.73}, "shares_at_the_fermi_level_percent": {"Fe 3d": 75, "Ge 4p": 15, "Ge 4s": 3, "the rest": 7}, "states_at_the_fermi_level_per_eV_per_atom_of_its_element": {"Fe 3d": 0.54, "Ge 4s": 0.036, "Ge 4p": 0.19}}, "ground_state": {"method": "r²SCAN", "program": "our DFT code", "energy_above_hull_meV_per_atom": 108, "magnetic_order": "ferromagnetic"}, "notes_on_the_results": {"notes": ["Within 1.5 eV of the Fermi level the density of states, per eV and atom and averaged over about 0.1 eV, is highest (1.22) at the upper end of that range. Within 1.5 eV of the Fermi level it is lowest (0.40) at +0.15 eV.", "The remaining notes are on the crystal's structure and ground state.", "Another structure of this formula, one from the Materials Project in space group P6_3/mmc, lies 15 meV per atom below the crystal."]}, "run_times": {"this_property": ["Our DFT code, r²SCAN single point with density of states (11 atoms, 400 k-points, 2,527-point k-mesh for the density of states, spin-polarised): 62 s on 16 vCPUs (AMD EPYC)."]}}